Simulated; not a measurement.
{"formula": "ScAl3C3", "space_group": "P6_3/mmc", "property": "phonon spectrum", "method": {"name": "harmonic phonons by finite displacements in r²SCAN", "program": "Our DFT code for the forces and phonopy 4.13 for the interpolation, with our own scripts for the force constants and sums", "known_error": "In our tests of r²SCAN, 11 of 136 crystals with a measured structure had an imaginary mode, and in 7 crystals whose lowest mode was at 20i to 73i cm⁻¹, VASP's lay within 9 cm⁻¹ of it."}, "notes": ["The force constants are from frozen waves at 4 distinct wavevectors, on a superlattice that is at least 6 Å across.", "The LO–TO splitting is from Born charges and ε∞ found by perturbation theory in our DFT code with r²SCAN.", "The optical frequencies at Γ are without the shift of the longitudinal modes.", "The zone's boundary is listed only where a wave doubles the cell.", "The dispersion's lines are in the reciprocal axes of the conventional cell, and run from Γ up to the wave that doubles the primitive cell. A point with * is interpolated, which is least sure for the lowest branches, and can make a real mode imaginary. At ζ = 0 the longitudinal modes have their shift for that direction. On a superlattice under 10 Å across, a low mode with * can be off by half or more, as one was in our test of HfVGe.", "A negative frequency is an imaginary one.", "The remaining notes are on the crystal's structure and ground state.", "In an intermetallic compound, boride, carbide or silicide of a transition metal, the gap in r²SCAN can be too wide as well as too narrow."], "caution": "Some of these results are doubtful; see the notes after them.", "values": {"has_imaginary_modes": true, "most_imaginary_frequency_cm-1": -88, "most_imaginary_at": "M", "highest_frequency_cm-1": 856, "optical_frequencies_at_gamma_cm-1": [68, 119, 119, 135, 135, 184, 186, 192, 192, 236, 236, 244, 244, 274, 274, 276, 276, 332, 372, 382, 472, 506, 558, 558, 558, 558, 589, 589, 589, 589, 619, 635, 640, 764, 792, 792, 793, 793, 830], "highest_longitudinal_frequency_at_gamma_cm-1": 856, "frequencies_at_zone_boundary_cm-1": {"M": [-88, -39, 171, 186, 194, 202, 226, 246, 265, 273, 312, 321, 348, 350, 353, 356, 372, 376, 403, 415, 444, 446, 470, 478, 482, 498, 560, 563, 564, 568, 576, 577, 645, 674, 678, 700, 717, 717, 790, 790, 794, 795], "L": [-67, -67, 177, 177, 199, 199, 237, 237, 268, 268, 317, 317, 349, 349, 355, 355, 374, 374, 408, 408, 444, 444, 477, 477, 488, 488, 563, 563, 565, 565, 576, 576, 656, 656, 693, 693, 717, 717, 790, 790, 795, 795], "A": [67, 67, 67, 67, 98, 98, 172, 172, 172, 172, 241, 241, 241, 241, 241, 241, 275, 275, 275, 275, 351, 351, 457, 457, 558, 558, 558, 558, 589, 589, 589, 589, 617, 617, 638, 638, 792, 792, 792, 792, 830, 830]}, "dispersion_cm-1": {"(ζ, 0, 0)": {"ζ = 0": [0, 0, 0, 68, 119, 119, 135, 135, 184, 186, 192, 211, 236, 236, 244, 244, 274, 276, 276, 287, 332, 372, 382, 472, 506, 557, 557, 558, 589, 589, 589, 589, 619, 635, 640, 679, 764, 793, 793, 793, 830, 856], "ζ = 1/4*": [-70, 32, 145, 167, 179, 179, 185, 213, 241, 248, 268, 289, 292, 293, 313, 322, 331, 333, 352, 359, 372, 401, 425, 432, 475, 502, 541, 555, 563, 564, 579, 579, 626, 653, 654, 700, 739, 767, 791, 791, 830, 837], "ζ = 1/2": [-88, -39, 171, 186, 194, 202, 226, 246, 265, 273, 312, 321, 348, 350, 353, 356, 372, 376, 403, 415, 444, 446, 470, 478, 482, 498, 560, 563, 564, 568, 576, 577, 645, 674, 678, 700, 717, 717, 790, 790, 794, 795]}, "(ζ, ζ, 0)": {"ζ = 0": [0, 0, 0, 68, 119, 119, 135, 135, 184, 186, 192, 211, 236, 236, 244, 244, 274, 276, 276, 287, 332, 372, 382, 472, 506, 557, 557, 558, 589, 589, 589, 589, 619, 635, 640, 679, 764, 793, 793, 793, 830, 856], "ζ = 1/3*": [-86, -86, 157, 164, 240, 240, 242, 242, 319, 336, 363, 363, 363, 363, 383, 390, 390, 408, 433, 444, 445, 445, 449, 449, 473, 473, 539, 539, 614, 619, 619, 621, 630, 631, 634, 634, 706, 706, 755, 755, 816, 816], "ζ = 11/24*": [-88, -51, 182, 184, 193, 195, 244, 256, 263, 272, 322, 330, 353, 353, 360, 364, 371, 378, 404, 416, 442, 445, 467, 477, 480, 494, 554, 565, 569, 571, 580, 581, 643, 671, 674, 694, 715, 715, 781, 781, 802, 802], "ζ = 1/2": [-88, -39, 171, 186, 194, 202, 226, 246, 265, 273, 312, 321, 348, 350, 353, 356, 372, 376, 403, 415, 444, 446, 470, 478, 482, 498, 560, 563, 564, 568, 576, 577, 645, 674, 678, 700, 717, 717, 790, 790, 794, 795]}, "(0, 0, ζ)": {"ζ = 0": [0, 0, 0, 119, 119, 135, 135, 184, 186, 192, 192, 236, 236, 244, 244, 256, 274, 274, 276, 276, 332, 382, 431, 472, 557, 557, 558, 558, 589, 589, 589, 589, 615, 619, 635, 640, 793, 793, 793, 793, 830, 830], "ζ = 1/4*": [34, 34, 50, 98, 98, 144, 153, 153, 187, 187, 219, 238, 238, 244, 244, 253, 274, 274, 276, 276, 337, 371, 441, 468, 558, 558, 558, 558, 589, 589, 589, 589, 615, 618, 636, 640, 793, 793, 793, 793, 830, 830], "ζ = 1/2": [67, 67, 67, 67, 98, 98, 172, 172, 172, 172, 241, 241, 241, 241, 241, 241, 275, 275, 275, 275, 351, 351, 457, 457, 558, 558, 558, 558, 589, 589, 589, 589, 617, 617, 638, 638, 792, 792, 792, 792, 830, 830]}}, "density_of_states": {"bin_width_cm-1": 50, "percent_of_modes": [0, 1, 1, 8, 6, 7, 9, 10, 7, 7, 4, 11, 5, 5, 4, 6, 5, 0], "percent_imaginary": 4.0}, "mean_frequency_cm-1": null, "zero_point_energy_meV_per_atom": null, "vibrational_entropy_J_per_K_mol_atoms": null, "isochoric_heat_capacity_J_per_K_mol_atoms": null}, "structure": {"cell": {"a": 3.346, "c": 16.722}, "sites": [["Sc", "2a", 0, 0, 0], ["Al", "2c", "1/3", "2/3", 0.25], ["Al", "4f", "1/3", "2/3", 0.6295], ["C", "2d", "1/3", "2/3", 0.75], ["C", "4f", "1/3", "2/3", 0.0869]], "relaxed_in": "r²SCAN", "starting_structure": "a measured one from the Crystallography Open Database"}, "ground_state": {"method": "r²SCAN", "program": "our DFT code", "energy_above_hull_meV_per_atom": 0, "magnetic_order": "none"}, "notes_on_the_results": {"notes": ["There are imaginary modes at 2 of the 4 wavevectors that were calculated. The lowest calculated mode is 88i cm⁻¹ at M. It has 84% of its kinetic energy on Al and 12% on C, and moves the atoms mostly along c. Al moves furthest. So the crystal would distort at 0 K, unless zero-point motion prevents it. Heat can make such a structure stable, which harmonic phonons can't show.", "The sums over the modes don't count as values, since they need every mode to be real. With every imaginary mode, which is 4.0% of all, taken as a real one of the same size, the sums over the zone give a mean frequency of 444 cm⁻¹, a zero-point energy of 82.5 meV per atom, and at 298 K an entropy of 14.5 and a heat capacity of 17.0 J/(K·mol of atoms). The lowest gap in the spectrum runs from 700 to 706 cm⁻¹."]}, "run_times": {"this_property": ["Our DFT code, r²SCAN single point (14 atoms, 576 k-points): 17 s on 4 vCPUs (AMD EPYC).", "Our DFT code, r²SCAN single point, 29 runs: from 15 s (14 atoms, 576 k-points) to 54 s (28 atoms, 288 k-points) on 16 vCPUs (AMD EPYC), summing to 15 min.", "Our DFT code, r²SCAN DFPT permittivity and Born charges with their ground state (14 atoms, 128 k-points, 363-point k-mesh for the density and further k-points of its own for the field's response): 24 s on 16 vCPUs (AMD EPYC).", "phonopy, phonon spectrum and thermal properties from given force constants (14 atoms): 3 s on 4 vCPUs (AMD EPYC).", "phonopy, phonon density of states from given force constants (14 atoms): 2 s on 4 vCPUs (AMD EPYC).", "phonopy, phonon dispersion from given force constants (14 atoms): 1 s on 4 vCPUs (AMD EPYC).", "Together these used 4.2 vCPU-hours."]}}